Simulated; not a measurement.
{"formula": "Ga2S3", "space_group": "Imm2", "property": "electric field gradients and quadrupole couplings", "method": {"name": "r²SCAN", "program": "dft", "known_error": "In our tests on 74 crystals, 83 quadrupole couplings of various elements lay typically 10% from the measured ones, and within 25% four times in five, though small ones can be far off."}, "notes": ["The gradients are for atoms at rest. Vzz is the tensor's principal value of largest size. A coupling is the size of eQVzz/h, for the isotope's tabulated quadrupole moment Q (Stone, IAEA, INDC(NDS)-0833, 2021). A site's number counts its element's sites in the structure's order.", "The remaining notes are on the crystal's structure and ground state.", "The gap in r²SCAN is typically 20 to 30% too narrow, by our tests."], "values": {"sites": {"Ga": {"Vzz_1e21_V_per_m2": -6.0, "asymmetry": 0.14, "Vzz_axis": "towards a neighbouring S", "isotope": "69Ga", "quadrupole_coupling_size_MHz": 24.8, "highest_NQR_line_MHz": 12.4}, "S1": {"Vzz_1e21_V_per_m2": -15.5, "asymmetry": 0.57, "isotope": "33S", "quadrupole_coupling_size_MHz": 26.0, "highest_NQR_line_MHz": 13.7}, "S2": {"Vzz_1e21_V_per_m2": -10.3, "asymmetry": 0.03, "isotope": "33S", "quadrupole_coupling_size_MHz": 17.3, "highest_NQR_line_MHz": 8.64}}}, "structure": {"cell": {"a": 3.677, "b": 11.139, "c": 5.365}, "sites": [["Ga", "4d", 0, 0.1592, 0], ["S", "2a", 0, 0, 0.2434], ["S", "4d", 0, 0.3337, 0.236]], "relaxed_in": "r²SCAN", "starting_structure": "a calculated one from the Alexandria database"}, "ground_state": {"method": "r²SCAN", "program": "dft", "energy_above_hull_meV_per_atom": 0, "magnetic_order": "none"}, "notes_on_the_results": {"notes": ["Among the atoms of Ga, Vzz lies along 2 different directions.", "By Löwdin's projections, Ga's p orbital along the axis of Vzz holds 0.58 electrons, and the two across it 0.54 each on average. These counts move charge from anions to cations, so they compare only between sites with like neighbours, and to about 0.03 electron. In our tests an imbalance of under 0.2 electron followed the gradient poorly."]}, "run_times": {"this_property": ["r²SCAN single point with electric field gradients (5 atoms, 360 k-points): 8 s on 4 vCPUs (AMD EPYC).", "r²SCAN single point (5 atoms, 360 k-points): 8 s on 4 vCPUs (AMD EPYC).", "Together these used 64 vCPU-seconds."]}}